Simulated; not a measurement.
{"formula": "PrFe4P12", "space_group": "Im-3", "property": "the elastic constants, and the bulk, shear and Young's moduli, in a hybrid", "method": {"name": "small strains in a hybrid, starting from the crystal as relaxed in r²SCAN0", "program": "dft", "run_in": "r²SCAN0", "in_general": "The crystal is strained slightly along each independent direction, in the hybrid that relaxed it and its own magnetic order. Each cell's atoms are relaxed on a coarse k-mesh, and r²SCAN's change of stress on a fine one corrects for that, except in a magnetic or correlated insulator, or where a strain nearly closes r²SCAN's gap. The moduli are Hill's means at 0 K. The DFT code relaxes the crystal and each strained cell's atoms, and gives the stresses. Our own scripts combine them and fit the constants.", "caveats": ["Those differ slightly, which adds to the error of any difference between the runs, and can by itself fail a check.", "Our PAW files hold the 4f electrons of Pr in the core, as those of a trivalent ion, so its 4f moments and levels are left out unless a method treats that shell by name."]}, "caution": "Some of these results are doubtful; see the notes after them.", "structure": {"cell": {"a": 7.754}, "sites": [["Pr", "2a", 0, 0, 0], ["Fe", "8c", 0.25, 0.25, 0.25], ["P", "24g", 0, 0.1488, 0.3549]], "relaxed_in": "r²SCAN0", "starting_structure": "a measured one from the Crystallography Open Database"}, "values": {"bulk_modulus_in_GPa": null, "shear_modulus_in_GPa": null, "Young's_modulus_in_GPa": null}, "notes_on_the_results": {"notes": ["There are no reliable elastic constants in r²SCAN0. A strained cell lies 16.0 meV per atom lower than it would if its stress were linear in the strain, so the stresses give no reliable elastic constants. That can happen where a strain lets an open shell's orbitals or spins settle into another state, or where the crystal is near an instability.", "A linear fit to the stresses all the same gives, in GPa, C₁₁ = 333, C₁₂ = 14.7, C₄₄ = 132 (atoms relaxed under strains of about 2%). Hill's mean of those gives a bulk modulus of 121 GPa and a shear modulus of 142 GPa. These numbers may be far off, and don't count as results."]}, "run_times": {"this_calculation": ["r²SCAN relaxation in a fixed cell for the elastic constants, 6 runs (17 atoms, 9×9×9 k-mesh, spin-polarised, 5 steps): 2.6 to 6.4 min each on 16 vCPUs, summing to 29 min.", "r²SCAN0 relaxation in a fixed cell for the elastic constants, 5 runs (17 atoms, 32 k-points, spin-polarised): from 4.0 min (5 steps) to 24 min (6 steps) on 16 vCPUs, summing to 65 min.", "r²SCAN single point for the elastic constants, 10 runs (17 atoms, spin-polarised): from 19 s (32 k-points) to 44 s (4×4×4 k-mesh) on 4 vCPUs (Intel Xeon), summing to 5.2 min.", "r²SCAN single point for the elastic constants, 5 runs (17 atoms, 9×9×9 k-mesh, spin-polarised): 21 s to 5.5 min each on 16 vCPUs, summing to 15 min.", "r²SCAN0 single point for the elastic constants, 2 runs (17 atoms, 4×4×4 k-mesh, spin-polarised): 14 to 25 min each on 16 vCPUs.", "Together these used 40 vCPU-hours."]}}